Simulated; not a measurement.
{"fragment": "HF", "formula": "HF", "face": "ZrSi₂(021)", "about": "Part of a network of reactions for the thermal atomic layer deposition of ZrSi2 on itself. The slab was cut from the crystal at rev-vdW-DF2's lattice (a = 3.698, b = 14.789, c = 3.674 Å), and is 8.9 Å thick, with its lowest 56% of atoms held and Si outermost. In rev-vdW-DF2 it had the lowest surface energy, by only 2.8%, of 36 endings of 9 low-index faces that aren't polar, each in its smallest cell, at chemical potentials midway between those of the film's equilibria with its two neighbouring solids. In rev-vdW-DF2's tests of this slab with Cl, CO and an adatom, a finer k-mesh than the energies' moved an energy of adsorption by up to 0.02 eV (1.3%), a wider cell (where the site was the same) by 0.03 eV (2.3%), and more held layers by 0.10 eV (7.1%), where the percentages are of those energies' mean size. By rev-vdW-DF2's static energies this ending would take up more Si even at the film's Si-poor limit, so a lone fragment here binds to a face that would probably be partly covered.", "method": "Plane-wave PAW DFT. rev-vdW-DF2 made the structures and vibrations, from starts that learned potentials proposed, and r²SCAN+rVV10, optB88-vdW and RPBE are single points on those structures. optB88-vdW is close kin to rev-vdW-DF2, so their agreement shows little, and RPBE has no dispersion, so it binds large fragments too weakly. A star marks what is adsorbed. Each fragment is alone in its cell on a clean face, where a film that grows is crowded and rough. Energies are electronic, with no zero-point energy unless they say so. The slab is Zr18Si36, with its lowest 30 atoms held, in a cell of 0.92 nm² by 25 Å, with a dipole correction. Its k-mesh is 2×2 shifted for structures and 3×3 for energies, which are extrapolated from a Gaussian smearing of 0.2 eV. Each energy had a search for lower electronic states. rev-vdW-DF2's also tested for a magnet, and the other methods have spin only where it found one. Free molecules and solids were relaxed in rev-vdW-DF2 too, in cells and meshes of their own, and each method has one cutoff for them and the slab. Atoms count as bonded within 1.22 times the sum of their covalent radii plus 0.1 Å, and hollows of different stacking aren't told apart. Wavenumbers are with the slab held still, so by the reduced mass the stretch of a bond to one of its atoms is too low, by up to about half where that atom is much the lighter.", "search": "The learned potential PET-MAD relaxed 32 starts, which were made by docking it at random sites. It then tried 16 changes to the lowest. Another learned potential relaxed 48 more starts. DFT relaxed 4 of the proposed structures.", "known_errors": ["Against 9 binding energies of H, O and small molecules on Ru, Rh and Ir, derived from measurements, the mean absolute error was 0.33 eV (29% of the mean size) in rev-vdW-DF2, 0.49 (43%) in r²SCAN+rVV10, 0.33 (29%) in optB88-vdW and 0.29 (25%) in RPBE. In rev-vdW-DF2, all of them were too strong. RPBE's error is mostly that of NH₃ and two alkanes, which it binds too weakly or not at all. In rev-vdW-DF2, 7 differences between them of over 0.2 eV (0.61 on average) were 25% off, and 100% had the right sign. So rev-vdW-DF2 missed our pass mark (0.2 eV and 25%, with differences under 50% off and 85% right in sign). Trends between faces are barely tested. No measured case had a halogen, a precursor or a large ligand, or was on Mo or a compound.", "A random 75 early fragments were searched again, about three times as hard and from another seed. In rev-vdW-DF2 that found a state over 0.1 eV lower (3% of a mean formation energy) in 6 of them, by at most 0.8 eV. The larger ones among them had had about 50 to 65 starts on PET-MAD, where later ones have 112."], "adsorption_energy_eV": {"reaction": "HF(g) → HF*", "rev-vdW-DF2": -0.44, "r²SCAN+rVV10": -0.5, "optB88-vdW": -0.46, "RPBE": -0.14, "range": "0.36 eV, 94% of their mean size (0.06 eV without RPBE)", "signs": "agree"}, "desorption": {"about": "Whole, by detailed balance with an ideal gas, assuming that every collision sticks with no barrier, on 15 sites a nm². It may react sooner. The adsorbate's atoms vibrate harmonically on a rigid slab, with imaginary modes and those under 50 cm⁻¹ raised to that, which understates the entropy of what is loosely bound.", "°C": [200, 300, 400], "rev-vdW-DF2_zero_point_change_on_adsorbing_eV": 0.0, "free_energy_of_adsorption_at_10_Pa_eV": {"rev-vdW-DF2": [0.57, 0.78, 1.0], "r²SCAN+rVV10": [0.51, 0.72, 0.94], "optB88-vdW": [0.55, 0.77, 0.98], "RPBE": [0.87, 1.09, 1.3]}, "log10_rate_constant_per_s": {"rev-vdW-DF2": [10.3, 11.1, 11.6], "r²SCAN+rVV10": [9.6, 10.6, 11.2], "optB88-vdW": [10.2, 11.0, 11.6], "RPBE": [13.5, 13.8, 13.9], "range": [3.9, 3.2, 2.7], "range_without_RPBE": [0.7, 0.5, 0.4]}}, "in_rev-vdW-DF2": {"bonded": "F to 1 Zr", "bonds_to_the_slab_Å": {"F1–Zr(s)": [2.41]}, "own_bonds_Å": {"F1–H2": 1.02}, "bader_charge_e": -0.2, "bader_charges_e": {"F1": -0.74, "H2": 0.54}, "work_function_eV": {"clean": 4.95, "with_it": 5.05}, "d_band_centre_of_the_bonded_atoms_when_clean_eV": 1.3, "largest_move_of_a_slab_atom_Å": 0.12, "wavenumbers_cm-1": "82 160 194 626 710 2236", "poses_and_their_eV_above_it_on_the_structures_mesh": [["F to 1 Zr", 0.0], ["F to 1 Zr", 0.16], ["F to 1 Zr", 0.17]], "structure_Å": "F1 0.00 0.00 1.42; H2 0.81 -0.54 1.12; Zr(s) -0.36 0.24 -0.95"}, "run_times": ["a search for a fragment's poses with the learned potential PET-MAD (56 atoms): 108 s on 16 vCPUs (AMD EPYC).", "relaxations with a learned potential, and not DFT (56 atoms): 5 s on one shared H100.", "rev-vdW-DF2 relaxation of a slab, 5 runs (54 to 56 atoms): 18 to 105 s each on 16 vCPUs (AMD EPYC, Intel Xeon).", "rev-vdW-DF2 single point on a slab, with a search for lower electronic states, 3 runs (54 to 56 atoms): 11 to 241 s each on 16 vCPUs (AMD EPYC, Intel Xeon).", "r²SCAN+rVV10 single point on a slab, with a search for lower electronic states, 2 runs (54 to 56 atoms): 94 to 105 s each on 16 vCPUs (Intel Xeon).", "optB88-vdW single point on a slab, with a search for lower electronic states, 2 runs (54 to 56 atoms): 18 to 50 s each on 16 vCPUs (AMD EPYC, Intel Xeon).", "RPBE single point on a slab, with a search for lower electronic states, 2 runs (54 to 56 atoms): 16 to 18 s each on 16 vCPUs (AMD EPYC).", "rev-vdW-DF2 force constants of an adsorbate by finite differences in the DFT code (56 atoms): 124 s on 16 vCPUs (AMD EPYC)."]}